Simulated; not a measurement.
{"formula": "Ca4RuZn", "space_group": "C2/c", "property": "plasma frequency and Fermi velocity", "method": {"name": "r²SCAN", "program": "The DFT code and BoltzTraP2 26.3.1", "known_error": "In our tests on 28 metals, its plasma frequencies missed the measured ones by 13% in the median and were mostly too high, most of all in the magnets Fe and FeSn, at 1.7 and 2.6 times the measured."}, "notes": ["BoltzTraP2 interpolated the bands from 1268 irreducible k-points. The sums over the Fermi surface are at 300 K, without spin–orbit coupling. The plasma frequency is Drude's, unscreened. All electrons are taken to have one mean free path λ, which isn't calculated. Correlations that make electrons heavier are left out."], "structure": {"cell": {"a": 9.315, "b": 13.643, "c": 6.486, "beta": 121.6}, "sites": [["Ca", "8f", 0.1142, 0.1678, 0.0849], ["Ca", "8f", 0.2146, 0.4376, 0.2915], ["Ru", "4e", 0, 0.0013, 0.25], ["Zn", "4e", 0, 0.6371, 0.25]], "relaxed_in": "r²SCAN", "starting_structure": "a calculated one from the Alexandria database"}, "values": {"plasma_frequency_eV": 2.59, "rms_fermi_velocity_1e5_m_per_s": 3.27, "resistivity_times_mean_free_path_1e-16_ohm_m2": 25.5, "lowest_plasma_frequency_eV": 2.4, "highest_plasma_frequency_eV": 2.9, "resistivity_times_mean_free_path_along_best_axis_1e-16_ohm_m2": 20.6, "resistivity_times_mean_free_path_along_worst_axis_1e-16_ohm_m2": 29.0}, "ground_state": {"method": "r²SCAN", "program": "dft", "energy_above_hull_meV_per_atom": 88, "magnetic_order": "none"}, "notes_on_the_results": {"notes": ["The plasma frequency is 2.90 eV at 5° from the normal to the ab plane, 2.45 at 5° from a and 2.40 along b, with a root mean square of 2.59. On their own k-mesh, these sums have 0.70 states per eV and atom at the Fermi level.", "The resistivity times λ is 20.6 × 10⁻¹⁶ Ω m² at 15° from the normal to the ab plane, 28.8 at 15° from a and 29.0 along b, with a harmonic mean of 25.5."]}, "run_times": {"this_property": ["r²SCAN single point with band energies, 7 runs (12 atoms, 120 k-points): from 10 s (bands at 72 k-points) to 69 s (bands at 1,268 k-points) on 16 vCPUs (AMD EPYC), summing to 3.4 min.", "BoltzTraP2, band interpolation and Boltzmann transport, 4 runs (12 atoms, 9 bands): from 4 s (72 irreducible k-points) to 10 s (1,268 irreducible k-points) on 4 vCPUs (AMD EPYC), summing to 22 s.", "Together these used 55 vCPU-minutes."]}}